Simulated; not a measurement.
{"formula": "Na4Pt3", "space_group": "P6/mmm", "property": "plasma frequency and Fermi velocity", "method": {"name": "r²SCAN", "program": "The DFT code and BoltzTraP2 26.3.1", "known_error": "In our tests on 28 metals, its plasma frequencies missed the measured ones by 13% in the median and were mostly too high, most of all in the magnets Fe and FeSn, at 1.7 and 2.6 times the measured."}, "notes": ["BoltzTraP2 interpolated the bands from 330 irreducible k-points. The sums over the Fermi surface are at 300 K, without spin–orbit coupling. The plasma frequency is Drude's, unscreened. All electrons are taken to have one mean free path λ, which isn't calculated. Correlations that make electrons heavier are left out."], "structure": {"cell": {"a": 5.426, "c": 5.257}, "sites": [["Na", "2c", "1/3", "2/3", 0], ["Na", "2e", 0, 0, 0.2669], ["Pt", "3g", 0.5, 0, 0.5]], "relaxed_in": "r²SCAN", "starting_structure": "a calculated one from the Alexandria database"}, "values": {"plasma_frequency_eV": 4.98, "rms_fermi_velocity_1e5_m_per_s": 7.86, "resistivity_times_mean_free_path_1e-16_ohm_m2": 17.4, "lowest_plasma_frequency_eV": 3.68, "highest_plasma_frequency_eV": 5.52, "resistivity_times_mean_free_path_along_best_axis_1e-16_ohm_m2": 15.0, "resistivity_times_mean_free_path_along_worst_axis_1e-16_ohm_m2": 25.7}, "ground_state": {"method": "r²SCAN", "program": "dft", "energy_above_hull_meV_per_atom": 18, "magnetic_order": "none"}, "notes_on_the_results": {"notes": ["The plasma frequency is 5.52 eV in the ab plane and 3.68 along c, with a root mean square of 4.98. On their own k-mesh, these sums have 0.29 states per eV and atom at the Fermi level.", "The resistivity times λ is 15.0 × 10⁻¹⁶ Ω m² in the ab plane and 25.7 along c, with a harmonic mean of 17.4.", "The remaining notes are on the crystal's structure and ground state.", "Spin–orbit coupling takes the ground state's density of states at the Fermi level from 0.28 to 0.34 per eV per atom."]}, "run_times": {"this_property": ["r²SCAN single point with band energies, 2 runs (7 atoms, 8×8×8 k-mesh): 11 s (bands at 60 k-points) and 12 s (bands at 133 k-points) on 4 vCPUs (Intel Xeon).", "r²SCAN single point with band energies, 3 runs (7 atoms, 8×8×8 k-mesh): from 7 s (bands at 330 k-points) to 14 s (bands at 320 k-points) on 16 vCPUs (Intel Xeon), summing to 29 s.", "BoltzTraP2, band interpolation and Boltzmann transport, 3 runs (7 atoms): from 8 s (3 bands, 60 irreducible k-points) to 11 s (4 bands, 133 irreducible k-points) on 4 vCPUs (AMD EPYC), summing to 27 s.", "Together these used 11 vCPU-minutes."]}}